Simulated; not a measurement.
{"formula": "Mn4CoAuN2", "space_group": "P-6m2", "property": "magnetic ground state among collinear orders", "method": {"name": "r²SCAN", "program": "dft", "known_error": "On metals of V to Ni other than oxides and halides in our tests, it told rightly whether a magnet has a net moment or is an antiferromagnet in 82 of 96, made strong magnets' net moments 14% too large on average, and gave moments to 13 of 22 that have no magnetic order. Its competing phases and elements may have used any of our builds. Put on one zero, their energies agreed within 0.13 meV per atom in nine of ten, but about one magnetic run in fifty ended in another state."}, "notes": ["The moments are spins alone, and a site's is that within a sphere whose radius is about 0.4 of its atom's shortest bond.", "A label such as Mn1 counts that element's sites, in the structure's order.", "The values with spin–orbit coupling rest on a further run, with no atom moved and the spins started along c. All the others leave it out.", "Plain r²SCAN's moments in the antiferromagnetic metals that we tested were about right where the measured ones are large, but 1 to 2 μB too high where those are about 2 μB or less. Plain r²SCAN also gives moments, small or large, to many metals that have no magnetic order.", "r²SCAN's large moments on Mn made several metals' volumes over 5% too large in our tests.", "r²SCAN puts the magnetic metals Cr, Fe and Co too low in energy beside many of their compounds, so this crystal's energy above the hull may be too high."], "caution": "Some of these results are doubtful; see the notes after them.", "structure": {"cell": {"a": 2.892, "c": 13.039}, "sites": [["Mn", "2g", 0, 0, 0.3271], ["Mn", "2h", "1/3", "2/3", 0.1486], ["Co", "1a", 0, 0, 0], ["Au", "1d", "1/3", "2/3", 0.5], ["N", "2i", "2/3", "1/3", 0.2399]], "relaxed_in": "r²SCAN", "starting_structure": "a calculated one from the Open Quantum Materials Database"}, "values": {"magnetic_order": "antiferromagnetic", "kind_of_order_is_decided_in_this_method": true, "net_moment_μB_per_formula_unit": 0.0, "site_moments_μB": {"Mn1": [3.26, -3.26], "Mn2": [3.05, -3.05], "Co": [1.72, -1.72], "N": [0.05, -0.05]}, "with_spin_orbit": {"sizes_of_spin_moments_μB": {"Mn": {"from": 3.05, "to": 3.27}, "Co": 1.72}}, "without_it_on_the_same_k_points": {"sizes_of_spin_moments_μB": {"Mn": {"from": 3.05, "to": 3.27}, "Co": 1.72}}, "list_of_orders": [{"order": "the ground state's order (spins opposed in 1/3 of the Co–Mn2 pairs at 2.52 Å, 2/3 of the Mn1–Mn2 pairs at 2.90 Å, none at 4.08 Å and none of the Mn1–Mn1 pairs at 4.44 Å)", "energy_meV_per_magnetic_atom": -107}, {"order": "spins opposed in 1/3 of the Co–Mn2 pairs at 2.52 Å, 2/3 of the Mn1–Mn2 pairs at 2.90 Å, none at 4.08 Å and all of the Mn1–Mn1 pairs at 4.44 Å", "energy_meV_per_magnetic_atom": -86}, {"order": "spins opposed in 2/3 of the Co–Mn2 pairs at 2.52 Å, 2/3 of the Mn1–Mn2 pairs at 2.90 Å, none at 4.08 Å and none of the Mn1–Mn1 pairs at 4.44 Å", "energy_meV_per_magnetic_atom": -79}, {"order": "spins opposed in 2/3 of the Co–Mn2 pairs at 2.52 Å, 1/3 of the Mn1–Mn2 pairs at 2.90 Å, all at 4.08 Å and none of the Mn1–Mn1 pairs at 4.44 Å", "energy_meV_per_magnetic_atom": -65}, {"order": "parallel spins", "energy_meV_per_magnetic_atom": 0}, {"order": "Co opposed to Mn (spins opposed in all of the Co–Mn2 pairs at 2.52 Å, none of the Mn1–Mn2 pairs at 2.90 Å, none at 4.08 Å and none of the Mn1–Mn1 pairs at 4.44 Å) (1.4 μB on Co)", "energy_meV_per_magnetic_atom": 185}]}, "ground_state": {"method": "r²SCAN", "program": "dft", "energy_above_hull_meV_per_atom": 128}, "notes_on_the_results": {"notes": ["By their coarse meshes of k-points, the list's energies can be several meV off.", "Spins are opposed in 1/3 of the Co–Mn2 pairs at 2.56 Å and in 2/3 of the Mn1–Mn2 pairs at 2.86 Å. The pairs that N bridges at over 140° are Mn–N–Mn at 4.07 Å (179°), all parallel.", "This is the lowest state found from 27 collinear starts. The list's distances and energies, per Mn or Co atom, are from rougher runs with fewer k-points, on the structure relaxed from parallel spins. With the two compared states relaxed and with the full k-points, this state lies 130 meV per Mn or Co atom below parallel spins. The list leaves out further states, from −59 up.", "In its magnetic order, a distortion shifts atoms by up to 0.05 Å, which is averaged out in the structure that is given. Before that averaging, Mn2 has 3 N (1 at 2.02 and 2 at 2.06 Å); Mn1 has 3 N (1 at 2.00 and 2 at 2.03 Å)."]}}